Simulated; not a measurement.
{"formula": "K2CdGeBr6", "space_group": "R3", "property": "refractive index and optical absorption", "method": {"name": "r²SCAN+rVV10 by independent particles, moved to HSE06's gap, without excitons, local fields, phonons or spin–orbit coupling", "program": "dft", "known_error": "In our tests on 54 crystals with direct gaps over 1.2 eV, it missed the refractive index measured below the gap by 3% on average, while Abbe numbers were about a quarter too high, and absorption near the edge was often only half the measured."}, "notes": ["The onsets share the error of HSE06's gap. In our tests on 31 oxides and halides of Zn, Cd, Ga, In, Ge, Sn or Sb, HSE06's gap was nearly always narrower than the measured one, by 0.55 eV on average.", "Coordinates of k are in the reciprocal axes of the conventional cell.", "The remaining notes are on the crystal's structure and ground state.", "The gap of a halide in r²SCAN+rVV10 is typically 25 to 35% too narrow, by our tests."], "caution": "Some of these results are doubtful; see the notes after them.", "values": {"refractive_index_at_long_wavelengths": 2.07, "electronic_permittivity": 4.27, "refractive_index_at_589_nm": 2.2, "refractive_index_at_589_nm_by_polarisation": {"across c": 2.21, "along c": 2.19}, "birefringence_at_long_wavelengths": 0.024, "birefringence_at_589_nm": 0.023, "abbe_number": null, "onset_of_direct_absorption_at_1_per_μm_eV": 3.1, "onset_above_band_gap_eV": 0.64, "onset_of_direct_absorption_at_10_per_μm_eV": 3.14, "direct_absorption_at_589_nm_per_μm": 0, "efficiency_of_an_ideal_solar_cell_0.5_μm_thick_by_direct_absorption_percent": 2.6}, "structure": {"cell": {"a": 7.693, "c": 18.343}, "sites": [["K", "3a", 0, 0, 0], ["K", "3a", 0, 0, 0.4998], ["Cd", "3a", 0, 0, 0.7362], ["Ge", "3a", 0, 0, 0.2362], ["Br", "9b", 0.0874, 0.3354, 0.8162], ["Br", "9b", 0.0891, 0.7516, 0.3162]], "relaxed_in": "r²SCAN+rVV10", "starting_structure": "a calculated one from the Alexandria database"}, "ground_state": {"method": "r²SCAN+rVV10", "program": "dft", "energy_above_hull_meV_per_atom": 45, "magnetic_order": "none"}, "notes_on_the_results": {"notes": ["Every transition is moved up by 0.50 eV, which makes the least direct gap 3.10 eV, as in HSE06. The band gap in HSE06 is 2.46 eV, and without phonons nothing is absorbed between the two.", "The transition across r²SCAN+rVV10's least direct gap, at the zone-boundary point k = (0.5, 0, 0.5), is allowed: its Kane energy 2|p|²/m is 1.94 eV, as a mean over polarisations (2.5 across c and 0.85 along c).", "Up to 10 eV, the mean ε₂, smoothed by 0.1 eV, has peaks of 3.9 at 3.4 eV, 6.0 at 4.6 eV, 5.1 at 5.7 eV and 5.4 at 8.9 eV.", "The mean index rises by 0.1395 from 656 to 486 nm, for an Abbe number of 8.6, which doesn't count, since with phonons the crystal would absorb some of that light across its indirect gap.", "Sunlight (AM1.5G) offers 6.7 mA/cm² above the band gap of 2.46 eV, of which a film 500 nm thick on a mirror, with no reflection at its front, absorbs 1.3 by direct transitions. With only the radiative loss of a perfect absorber with that gap, a film's efficiency would be 2.6%. With so indirect a gap a real film also absorbs with a phonon's help, as silicon does, and could be far more efficient."]}, "run_times": {"this_property": ["HSE06 single point with band energies (10 atoms, 3×3×3 k-mesh, bands at 3 k-points): 23 s on 16 vCPUs (Intel Xeon).", "r²SCAN+rVV10 single point with independent-particle optics (10 atoms, 4×4×4 k-mesh, 102 bands, k·p interpolation between the k-points): 72 s on 4 vCPUs (Intel Xeon).", "r²SCAN+rVV10 single point with independent-particle optics (10 atoms, 4×4×4 k-mesh, 1 k-point for the optics, 23 empty bands): 49 s on 4 vCPUs (Intel Xeon).", "Together these used 14 vCPU-minutes."]}}